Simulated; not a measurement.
{"formula": "UGe3", "space_group": "Pm-3m", "property": "Bader charges", "method": {"name": "r²SCAN, with Bader's analysis of the density", "program": "our DFT code", "known_error": "In our tests on over 100 crystals, our DFT code's and VASP's mean charges of an element differed by 0.01 e in the median, and by about 0.3 e at most, in perchlorates, where our DFT code's match a calculation with all the electrons."}, "notes": ["A Bader charge is not an oxidation state: in a salt it's usually smaller, and in an alloy it also counts how the atoms share the space.", "Our own script averages the atoms' charges, and gives any maximum of the density on a bond between two like atoms of a non-metal or metalloid to those atoms.", "Electrons between the atoms, as in an electride, count as an atom's unless the density has a maximum there.", "The values leave out spin–orbit coupling.", "The remaining notes are on the crystal's structure and ground state.", "A partly filled 5f shell has several states in r²SCAN, and a calculation can end in one that is up to 0.1 eV per atom above the lowest, with another gap and another ranking of the magnetic orders. In our tests, r²SCAN's volumes for metals with moments on uranium ran from 4% too small to 7% too large.", "DFT can miss strong correlation in the 5f bands of uranium, so the real states at the Fermi level may be quite different.", "r²SCAN can give a metal moments that are too large, or that the real one lacks, and can choose the wrong order."], "caution": "The crystal's structure or ground state is in some doubt; see the notes after the results.", "structure": {"cell": {"a": 4.234}, "sites": [["U", "1a", 0, 0, 0], ["Ge", "3c", 0, 0.5, 0.5]], "relaxed_in": "r²SCAN", "starting_structure": "a measured one from the Crystallography Open Database"}, "values": {"mean_charges_e": {"U": 1.36, "Ge": -0.45}, "mean_basin_volumes_Å3": {"U": 19.6, "Ge": 18.8}}, "ground_state": {"method": "r²SCAN", "program": "our DFT code", "energy_above_hull_meV_per_atom": 0, "magnetic_order": "antiferromagnetic"}, "notes_on_the_results": {"notes": ["The remaining notes are on the crystal's structure and ground state.", "The ground state's moments on uranium are the spins alone, without the orbital moments that spin–orbit coupling brings. The real moments on uranium, and their order, may be quite different, and in many such metals they vanish.", "In its magnetic order, a distortion strains the crystal by up to 0.3%, which is averaged out in the structure that is given."]}, "run_times": {"this_property": ["Our DFT code, r²SCAN single point with Bader charges (8 atoms, 576 k-points, spin-polarised): 52 s on 4 vCPUs (AMD EPYC)."]}}